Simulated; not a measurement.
{"formula": "La2Ni3CuP4", "space_group": "P-4m2", "property": "plasma frequency and Fermi velocity", "method": {"name": "r²SCAN", "program": "The DFT code and BoltzTraP2 26.3.1", "known_error": "In our tests on 28 metals, its plasma frequencies missed the measured ones by 13% in the median and were mostly too high, most of all in the magnets Fe and FeSn, at 1.7 and 2.6 times the measured."}, "notes": ["BoltzTraP2 interpolated the bands from 798 irreducible k-points. The sums over the Fermi surface are at 300 K, without spin–orbit coupling. The plasma frequency is Drude's, unscreened. All electrons are taken to have one mean free path λ, which isn't calculated. Correlations that make electrons heavier are left out."], "values": {"plasma_frequency_eV": 3.27, "rms_fermi_velocity_1e5_m_per_s": 4.57, "resistivity_times_mean_free_path_1e-16_ohm_m2": 22.3, "lowest_plasma_frequency_eV": 2.55, "highest_plasma_frequency_eV": 3.58, "resistivity_times_mean_free_path_along_best_axis_1e-16_ohm_m2": 18.4, "resistivity_times_mean_free_path_along_worst_axis_1e-16_ohm_m2": 38.1}, "structure": {"cell": {"a": 4.12, "c": 9.239}, "sites": [["La", "2g", 0, 0.5, 0.2525], ["Ni", "1a", 0, 0, 0], ["Ni", "2g", 0, 0.5, 0.6075], ["Cu", "1b", 0.5, 0.5, 0], ["P", "1c", 0.5, 0.5, 0.5], ["P", "1d", 0, 0, 0.5], ["P", "2g", 0, 0.5, 0.8677]], "relaxed_in": "r²SCAN", "starting_structure": "a calculated one from the Alexandria database"}, "ground_state": {"method": "r²SCAN", "program": "dft", "energy_above_hull_meV_per_atom": 0, "magnetic_order": "none"}, "notes_on_the_results": {"notes": ["The plasma frequency is 3.58 eV in the ab plane and 2.55 along c, with a root mean square of 3.27. On their own k-mesh, these sums have 0.31 states per eV and atom at the Fermi level.", "The resistivity times λ is 18.4 × 10⁻¹⁶ Ω m² in the ab plane and 38.1 along c, with a harmonic mean of 22.3."]}, "run_times": {"this_property": ["r²SCAN single point with band energies (10 atoms, 294 k-points, bands at 60 k-points): 22 s on 4 vCPUs (AMD EPYC).", "r²SCAN single point with band energies, 6 runs (10 atoms, 294 k-points): from 13 s (bands at 126 k-points) to 32 s (bands at 798 k-points) on 16 vCPUs (AMD EPYC), summing to 2.3 min.", "BoltzTraP2, band interpolation and Boltzmann transport, 4 runs (10 atoms, 6 bands): from 3 s (60 irreducible k-points) to 6 s (798 irreducible k-points) on 4 vCPUs, summing to 17 s.", "Together these used 39 vCPU-minutes."]}}